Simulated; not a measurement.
{"title": "Later ligand exchange, on hydroxylated monoclinic HfO₂(001), with 7.6 bridging OH per nm²: first HfCl₄ binds at O–H and loses Cl as HCl; then the grafted group loses Cl as HCl to another O–H; and in this step the grafted group loses Cl as HCl to another O–H", "sort": "later ligand exchange", "process": "Steps of this sort occur in a precursor's half-cycle of atomic layer deposition. These molecules and this surface are one of many combinations that were calculated for comparison, and need not be a working process.", "equation": "O–H* + (O)₂HfCl₂* → (O)₃HfCl* + HCl", "notation": "A star marks what is bound to the surface. The atoms before a grafted atom count the surface's hydrogens that its ligands have taken, and it may be bonded to more.", "surface": "hydroxylated monoclinic HfO₂(001), with 7.6 bridging OH per nm², carrying the product of O–H* + HfCl₄ → O–HfCl₃* + HCl, and then of O–H* + O–HfCl₃* → (O)₂HfCl₂* + HCl. Its Hf atom is bonded to three O of the face's own. Beyond those equations, a proton has moved between the face's own groups, making an OH bonded to two Hf", "molecules": ["HfCl₄, hafnium tetrachloride", "HCl, hydrogen chloride"], "series": [{"series": "on several surfaces: first HfCl₄ binds at X–H and loses Cl as HCl; then the grafted group loses Cl as HCl to another X–H; and in this step the grafted group loses Cl as HCl to another X–H", "what_changes": "the surface", "here": "hydroxylated monoclinic HfO₂(001), with 7.6 bridging OH per nm²"}, {"series": "on hydroxylated monoclinic HfO₂(001), with 7.6 bridging OH per nm²: first MCl₄ binds at O–H and loses Cl as HCl; then the grafted group loses Cl as HCl to another O–H; and in this step the grafted group loses Cl as HCl to another O–H", "what_changes": "the central atom M", "here": "Hf"}, {"series": "on hydroxylated monoclinic HfO₂(001), with 7.6 bridging OH per nm²: first HfL₄ binds at O–H and loses L as HL; then the grafted group loses L as HL to another O–H; and in this step the grafted group loses L as HL to another O–H", "what_changes": "the ligand L", "here": "Cl"}, {"series": "on hydroxylated monoclinic HfO₂(001), with 7.6 bridging OH per nm²: HfCl₄ loses one Cl after another, the first as it arrives from the gas", "what_changes": "the number of ligands already lost", "here": 2}], "method": {"slab": "The slab was cut from the bulk crystal, with 4 trilayers, of which the lowest is held. Water was split on it, at places that were sought with the learned potential PET-MAD and ranked in r²SCAN+rVV10. Its back has the same ending, which is held too. The cell has r²SCAN+rVV10's own lattice constants. For this record DFT relaxed all but the 36 held atoms of the slab's 121 (Hf₃₃H₁₄O₇₂Cl₂), in a periodic cell of 10.18 by 10.37 Å at 90° (1.06 nm²) that is 27.5 Å high.", "dft": "Plane-wave PAW DFT in our DFT code, with a cutoff of 540 eV (around which the plane waves fade out), the Γ point alone, Gaussian smearing of 0.01 eV and a dipole correction. Each gas is one molecule in a box, at the same cutoff. Structures were converged on r²SCAN+rVV10's own forces, to 0.03 eV/Å unless a doubt says otherwise, by our optimiser, in which a learned potential only chooses the next point. Each energy is then a single point with a search for lower electronic states, magnetic ones included. The values in HSE06-D3(BJ), rev-vdW-DF2, RPBE and ωB97M-V are such single points on r²SCAN+rVV10's structures, and not those methods' own minima or saddles. RPBE has no dispersion term, so can put a state that dispersion binds, as it does a large adsorbed molecule, far too high.", "search": "Paths were searched with the potential PET-MAD (PET-MAD-S 1.6, learned from r²SCAN without spin), with D3(BJ) added. From 26 choices of reacting atoms it relaxed 209 poses with the bonds half made, tried to climb from 34 of them to saddles, and drove the bonds from 20 other starts, and found 18 paths, repeats included. The choices were of these sorts: at an OH bonded to two Hf, with that group's own hydrogen; at an OH bonded to two Hf, with the proton of a neighbour, an OH bonded to two Hf; at an O atom bonded to three Hf, with the proton of a neighbour, an OH bonded to two Hf; at an O atom bonded to two Hf, with the proton of a neighbour, an OH bonded to two Hf; with the proton of an OH bonded to two Hf, the Hf keeping the bonds that it has. A second learned potential made 164 further searches for saddles. The path that is given began as the second potential's proposal. 5 of the lowest paths were then tried in DFT. The record gives one that runs downhill from the gas if there is one, and otherwise the lowest, preferring those without side reactions. Each saddle has a negative curvature in DFT, and was followed down on both sides. A lower path, or another reaction altogether, may exist.", "zero_point_terms": "They are harmonic, from the vibrations of 10 atoms at and around the reacting bonds, with all the others held. Each is for r²SCAN+rVV10's own states, and needn't suit a method whose value is between others.", "warnings": "The optimiser's points go through the program's interface for dynamics, which can warn of a trajectory's energy whenever the search jumps to an unrelated structure. A real change of electronic state at a given structure shows against its single point, and is then listed as a doubt."}, "known_errors": ["This sort of step missed our check against measurements. Against 4 measured apparent activation energies, of silanes with silica's OH and of water with Al–CH₃, with zero-point terms added, r²SCAN+rVV10 was off by 0.27 eV on average (31% of their mean size), and too low in 2. On the same structures the error was 0.26 eV (30%) in HSE06-D3(BJ), 0.28 eV (33%) in rev-vdW-DF2, 0.48 eV (56%) in RPBE. Of 5 differences over 0.3 eV between those cases, r²SCAN+rVV10 had the right sign in 3, and was off by 0.45 eV (55%) on average. One reference was measured in supercritical CO₂, and one is our slope through two measured rates. No barrier of a metal precursor, or on a nitride, was checked. As a rough test of energies, one molecule's ligand exchanges in r²SCAN+rVV10 released this share of a whole cycle's measured heat, which includes the film's condensation: 72% for Al₂O₃.", "In 97 random steps of this kind, searched with one potential, a second search with twice the tries found a path more than 0.1 eV lower, or one with no barrier, in 16, where barriers averaged 0.9 eV. Three slower ones hadn't ended, and neither search can find a mechanism that wasn't among its routes.", "On our structures, mostly of non-metals, VASP's single points repeated 133 of r²SCAN+rVV10's barriers to 0.008 eV on average (1% of their mean size), and 159 reaction energies to 0.012 eV (1%). A finer k-mesh moved such values by under 0.01 eV on average (under 1%), and by 0.17 eV at most.", "Energies are electronic ones, extrapolated to no smearing, with no zero-point, thermal or entropy terms and no spin–orbit coupling. They hold for this slab and coverage, and the slab's size wasn't varied for this case."], "doubts": ["Some of these results are doubtful; see the notes after them."], "reacting_bonds": {"site_and_mechanism": "at an OH bonded to two Hf, with that group's own hydrogen", "bonds_to_form": ["H116–Cl120", "Hf119–O113"], "bonds_to_break": ["O113–H116"], "bonds_free_to_break_or_stay": ["Hf98–Cl120", "Hf119–Cl120"]}, "outcome": "Two saddles were found on the path. The path's largest rise is from the surface before the step to the products apart.", "values": [{"quantity": "barrier", "definition": "The energy of saddle 2 less that of the surface before the step. It's the path's largest rise from a minimum to a later saddle.", "eV": {"r²SCAN+rVV10": 1.56, "HSE06-D3(BJ)": 1.51, "rev-vdW-DF2": 1.31, "RPBE": 0.81, "ωB97M-V": 1.62}, "agreement": "The slab's 4 methods with dispersion span 0.31 eV, or 20% of r²SCAN+rVV10's value.", "zero_point_term_to_add_eV": {"r²SCAN+rVV10": -0.11}}, {"quantity": "reverse barrier, out of an earlier well", "definition": "The energy of saddle 1 less that of intermediate 2. It's the largest such rise on the way back from the path's end. Intermediate 2 comes before the step's own change is complete, and from the path's end back to it the largest rise is only 0.05 eV in r²SCAN+rVV10.", "eV": {"r²SCAN+rVV10": 0.46, "HSE06-D3(BJ)": 0.47, "rev-vdW-DF2": 0.45, "RPBE": 0.44, "ωB97M-V": 0.44}, "agreement": "The slab's 4 methods with dispersion span 0.03 eV, or 7% of r²SCAN+rVV10's value.", "zero_point_term_to_add_eV": {"r²SCAN+rVV10": -0.04}}, {"quantity": "largest rise", "definition": "Each method's own largest rise from one state to a later one, between the reactants and the products, among the states that it calculated. In r²SCAN+rVV10 it's from the surface before the step to the products apart.", "eV": {"r²SCAN+rVV10": 1.88, "HSE06-D3(BJ)": 1.85, "rev-vdW-DF2": 1.57, "RPBE": 0.81, "ωB97M-V": 1.92}, "agreement": "The slab's 4 methods with dispersion span 0.35 eV, or 19% of r²SCAN+rVV10's value.", "zero_point_term_to_add_eV": {"r²SCAN+rVV10": -0.14}}, {"quantity": "reaction energy", "definition": "The energy of the products apart less that of the surface before the step. It's negative where the step releases energy. The surface after was relaxed from this path's end, and may not be in its lowest form.", "eV": {"r²SCAN+rVV10": 1.88, "HSE06-D3(BJ)": 1.85, "rev-vdW-DF2": 1.57, "RPBE": 0.76, "ωB97M-V": 1.92}, "agreement": "The slab's 4 methods with dispersion agree on the sign, and span 0.35 eV, or 19% of r²SCAN+rVV10's value. RPBE, without dispersion, has the same sign as r²SCAN+rVV10.", "zero_point_term_to_add_eV": {"r²SCAN+rVV10": -0.14}}, {"quantity": "reaction energy before anything leaves", "definition": "The energy of the path's end less that of the surface before the step.", "eV": {"r²SCAN+rVV10": 1.51, "HSE06-D3(BJ)": 1.46, "rev-vdW-DF2": 1.25, "RPBE": 0.73, "ωB97M-V": 1.6}, "agreement": "The slab's 4 methods with dispersion agree on the sign, and span 0.35 eV, or 23% of r²SCAN+rVV10's value. RPBE, without dispersion, has the same sign as r²SCAN+rVV10.", "zero_point_term_to_add_eV": {"r²SCAN+rVV10": -0.1}}, {"quantity": "desorption energy of what leaves", "definition": "The energy of the products apart less that of the path's end. It includes the surface's relaxation afterwards, and no barrier to it was searched for.", "eV": {"r²SCAN+rVV10": 0.36, "HSE06-D3(BJ)": 0.39, "rev-vdW-DF2": 0.32, "RPBE": 0.03, "ωB97M-V": 0.32}, "agreement": "The slab's 4 methods with dispersion agree on the sign, and span 0.07 eV, or 19% of r²SCAN+rVV10's value.", "zero_point_term_to_add_eV": {"r²SCAN+rVV10": -0.04}}], "rate_constants": {"about": "log₁₀ of rates in s⁻¹ over one saddle at one site, by harmonic transition-state theory. Each takes its method's energies, and r²SCAN+rVV10's quantum vibrations of the atoms that the zero-point terms cover, with those under 50 cm⁻¹ raised to that. The spread is that of the methods with dispersion. It isn't the whole error, since tunnelling, other paths, anharmonic motion and the other atoms' entropy are left out. None is given where a barrier is too low for the theory, or from a molecule that the method binds by under 3kT. They haven't been checked against measurements, and aren't rates of growth or etching.", "tables": [{"of": "From the surface before the step over saddle 2. The products lie above this saddle, so the whole step can be far slower.", "rates": [{"celsius": 100, "log10_per_second": {"r²SCAN+rVV10": -5.9, "HSE06-D3(BJ)": -5.3, "rev-vdW-DF2": -2.5, "RPBE": 4.3, "ωB97M-V": -6.7}, "spread_in_decades": 4.2}, {"celsius": 200, "log10_per_second": {"r²SCAN+rVV10": -1.6, "HSE06-D3(BJ)": -1.2, "rev-vdW-DF2": 1.0, "RPBE": 6.4, "ωB97M-V": -2.3}, "spread_in_decades": 3.3}, {"celsius": 300, "log10_per_second": {"r²SCAN+rVV10": 1.1, "HSE06-D3(BJ)": 1.5, "rev-vdW-DF2": 3.3, "RPBE": 7.7, "ωB97M-V": 0.6}, "spread_in_decades": 2.7}, {"celsius": 400, "log10_per_second": {"r²SCAN+rVV10": 3.1, "HSE06-D3(BJ)": 3.4, "rev-vdW-DF2": 4.9, "RPBE": 8.7, "ωB97M-V": 2.6}, "spread_in_decades": 2.3}]}, {"of": "Backwards from intermediate 2 over saddle 1.", "rates": [{"celsius": 100, "log10_per_second": {"r²SCAN+rVV10": 7.0, "HSE06-D3(BJ)": 6.9, "rev-vdW-DF2": 7.2, "RPBE": 7.3, "ωB97M-V": 7.4}, "spread_in_decades": 0.5}, {"celsius": 200, "log10_per_second": {"r²SCAN+rVV10": 8.3, "HSE06-D3(BJ)": 8.2, "rev-vdW-DF2": 8.4, "RPBE": 8.5, "ωB97M-V": 8.6}, "spread_in_decades": 0.4}, {"celsius": 300, "log10_per_second": {"r²SCAN+rVV10": 9.2, "HSE06-D3(BJ)": 9.0, "rev-vdW-DF2": 9.2, "RPBE": 9.3, "ωB97M-V": 9.4}, "spread_in_decades": 0.4}, {"celsius": 400, "log10_per_second": {"r²SCAN+rVV10": 9.7, "HSE06-D3(BJ)": 9.6, "rev-vdW-DF2": 9.8, "RPBE": 9.9, "ωB97M-V": 9.9}, "spread_in_decades": 0.3}]}]}, "notes": ["Where two minima follow each other on the path, the saddle between them wasn't located. They can differ in conformation or in bonding.", "A separate search over sites and conformers found no product of this equation alone that lies more than 0.05 eV below this path's."], "states": {"about": "All of these are r²SCAN+rVV10's, unless a key names another method. An atom's number is its place in the cell, and a bonded neighbour is any atom within about 1.3 times the sum of the covalent radii, which at a saddle can be a mere contact. Energies count from the surface before the step, with any arriving gas far away. An imaginary wavenumber is from DFT's curvature along a direction that the optimiser's model gave, so its size is a lower limit. Stiff vibrations are the harmonic ones above 1300 cm⁻¹, of the atoms around the reacting bonds alone. A slab's gap and edges are those of the whole thin slab at its k-points, surface states and underside included, so they aren't the material's own. Where a molecule has no bound empty level, its LUMO is a state of its box. The dipole is the whole cell's, and is positive where its positive end is on top.", "in_order": [{"state": "the surface before the step", "is": "a minimum", "energy_eV": 0.0, "lengths_Å": {"H116–Cl120": 3.55, "Hf119–O113": 4.07, "O113–H116": 0.96, "Hf98–Cl120": 2.77, "Hf119–Cl120": 2.5}, "stiff_vibrations_per_cm": [3845], "bonded_neighbours_Å": {"Hf98": "O92 2.07, O86 2.07, O107 2.12, O113 2.12, O103 2.12, O83 2.27, Cl120 2.77", "O113": "H116 0.96, Hf98 2.12, Hf94 2.19", "H116": "O113 0.96", "Hf119": "O108 1.97, O112 1.97, O103 2.01, Cl121 2.36, Cl120 2.50", "Cl120": "Hf119 2.50, Hf98 2.77"}, "bader_charges_e": {"Hf98": 2.72, "O113": -1.27, "H116": 0.6, "Hf119": 2.56, "Cl120": -0.71}, "gap_eV": {"r²SCAN+rVV10": 4.75, "HSE06-D3(BJ)": 5.91}, "band_edges_from_the_vacuum_eV": {"r²SCAN+rVV10": {"highest_filled": -7.78, "lowest_empty": -3.03}, "HSE06-D3(BJ)": {"highest_filled": -8.52, "lowest_empty": -2.61}}, "dipole_e_Å": -0.43}, {"state": "the path's start", "is": "a minimum", "energy_eV": 0.0, "lengths_Å": {"H116–Cl120": 3.55, "Hf119–O113": 4.07, "O113–H116": 0.96, "Hf98–Cl120": 2.77, "Hf119–Cl120": 2.5}}, {"state": "intermediate 1", "is": "a minimum", "energy_eV": 0.04, "lengths_Å": {"H116–Cl120": 3.21, "Hf119–O113": 4.03, "O113–H116": 0.96, "Hf98–Cl120": 2.75, "Hf119–Cl120": 2.51}}, {"state": "saddle 1", "is": "a saddle", "energy_eV": 0.81, "lengths_Å": {"H116–Cl120": 3.21, "Hf119–O113": 2.96, "O113–H116": 0.96, "Hf98–Cl120": 3.19, "Hf119–Cl120": 2.51}, "angles_deg": {"O113–H116–Cl120": 78, "Hf98–Cl120–H116": 49, "Hf119–Cl120–H116": 75, "H116–O113–Hf119": 120, "Cl120–Hf119–O113": 70}, "imaginary_wavenumber_per_cm": 117, "stiff_vibrations_per_cm": [3837], "bonded_neighbours_Å": {"Hf98": "O113 2.02, O92 2.04, O86 2.05, O103 2.09, O107 2.14, O83 2.28", "O113": "H116 0.96, Hf98 2.02", "H116": "O113 0.96", "Hf119": "O112 2.00, O103 2.00, O108 2.03, Cl121 2.36, Cl120 2.51", "Cl120": "Hf119 2.51"}, "bader_charges_e": {"Hf98": 2.69, "O113": -1.25, "H116": 0.58, "Hf119": 2.57, "Cl120": -0.72}, "gap_eV": {"r²SCAN+rVV10": 4.66, "HSE06-D3(BJ)": 5.77}, "dipole_e_Å": -0.53, "other_bonds_since_the_reactants": "Hf94–O113 parted"}, {"state": "intermediate 2", "is": "a minimum", "energy_eV": 0.35, "lengths_Å": {"H116–Cl120": 2.68, "Hf119–O113": 2.18, "O113–H116": 0.96, "Hf98–Cl120": 3.9, "Hf119–Cl120": 2.59}, "stiff_vibrations_per_cm": [3797], "bonded_neighbours_Å": {"Hf98": "O92 1.98, O103 2.05, O86 2.05, O113 2.11, O107 2.13, O83 2.25", "O113": "H116 0.96, Hf98 2.11, Hf119 2.18", "H116": "O113 0.96", "Hf119": "O108 2.03, O112 2.07, O103 2.08, O113 2.18, Cl121 2.35, Cl120 2.59", "Cl120": "Hf119 2.59, Hf95 3.15"}, "bader_charges_e": {"Hf98": 2.68, "O113": -1.27, "H116": 0.6, "Hf119": 2.6, "Cl120": -0.73}, "gap_eV": {"r²SCAN+rVV10": 4.44, "HSE06-D3(BJ)": 5.55}, "dipole_e_Å": -0.57, "other_bonds_since_the_reactants": "Hf95–Cl120 formed, and Hf94–O113 parted"}, {"state": "saddle 2", "is": "a saddle", "energy_eV": 1.56, "lengths_Å": {"H116–Cl120": 1.29, "Hf119–O113": 1.96, "O113–H116": 2.63, "Hf98–Cl120": 5.35, "Hf119–Cl120": 4.08}, "angles_deg": {"O113–H116–Cl120": 124, "Hf98–Cl120–H116": 49, "Hf119–Cl120–H116": 36, "H116–O113–Hf119": 85, "Cl120–Hf119–O113": 59}, "imaginary_wavenumber_per_cm": 244, "stiff_vibrations_per_cm": [2847], "bonded_neighbours_Å": {"Hf98": "O92 1.97, O113 2.00, O103 2.09, O107 2.10, O86 2.19, O83 2.35", "O113": "Hf119 1.96, Hf98 2.00", "H116": "Cl120 1.29", "Hf119": "O113 1.96, O108 2.00, O103 2.07, O112 2.07, Cl121 2.38", "Cl120": "H116 1.29"}, "bader_charges_e": {"Hf98": 2.67, "O113": -1.27, "H116": 0.33, "Hf119": 2.57, "Cl120": -0.33}, "gap_eV": {"r²SCAN+rVV10": 4.67, "HSE06-D3(BJ)": 5.83}, "dipole_e_Å": -0.44, "other_bonds_since_the_reactants": "Hf94–O113 parted"}, {"state": "the path's end", "is": "a minimum", "energy_eV": 1.51, "lengths_Å": {"H116–Cl120": 1.3, "Hf119–O113": 1.95, "O113–H116": 3.37, "Hf98–Cl120": 5.63, "Hf119–Cl120": 3.97}, "stiff_vibrations_per_cm": [2639], "bonded_neighbours_Å": {"Hf98": "O92 1.97, O113 1.99, O103 2.10, O107 2.10, O86 2.18, O83 2.34", "O113": "Hf119 1.95, Hf98 1.99", "H116": "Cl120 1.30", "Hf119": "O113 1.95, O108 1.99, O103 2.07, O112 2.07, Cl121 2.40", "Cl120": "H116 1.30"}, "bader_charges_e": {"Hf98": 2.67, "O113": -1.26, "H116": 0.34, "Hf119": 2.58, "Cl120": -0.36}, "gap_eV": {"r²SCAN+rVV10": 4.67, "HSE06-D3(BJ)": 5.83}, "dipole_e_Å": -0.41, "other_bonds_since_the_reactants": "Hf94–O113 parted"}, {"state": "the surface after the step", "is": "a minimum", "lengths_Å": {"Hf119–O113": 1.95}, "bonded_neighbours_Å": {"Hf98": "O92 1.97, O113 1.99, O103 2.09, O107 2.10, O86 2.19, O83 2.35", "O113": "Hf119 1.95, Hf98 1.99", "Hf119": "O113 1.95, O108 2.02, O103 2.07, O112 2.07, Cl121 2.36"}, "bader_charges_e": {"Hf98": 2.67, "O113": -1.26, "Hf119": 2.58}, "gap_eV": {"r²SCAN+rVV10": 4.69, "HSE06-D3(BJ)": 5.83}, "band_edges_from_the_vacuum_eV": {"r²SCAN+rVV10": {"highest_filled": -7.84, "lowest_empty": -3.15}, "HSE06-D3(BJ)": {"highest_filled": -8.57, "lowest_empty": -2.74}}, "dipole_e_Å": -0.51, "other_bonds_since_the_reactants": "Hf94–O113 parted"}, {"state": "the leaving gas", "is": "a molecule of HCl", "lengths_Å": {"H116–Cl120": 1.28}, "stiff_vibrations_per_cm": [2970], "bonded_neighbours_Å": {"H116": "Cl120 1.28", "Cl120": "H116 1.28"}, "bader_charges_e": {"H116": 0.29, "Cl120": -0.29}, "homo_lumo_gap_eV": {"r²SCAN+rVV10": 7.77, "HSE06-D3(BJ)": 8.29}}]}, "structures": {"about": "Positions in Å of the reacting groups and the atoms that hold them, with the vacuum along +z. The slab is periodic in its plane, so two bonded atoms may be printed a cell apart. The minima and saddles are r²SCAN+rVV10's.", "the path's start": "O83 2.72 1.30 14.24; O86 3.20 -1.21 14.51; O92 5.05 1.67 15.26; Hf94 1.64 -2.38 15.56; Hf98 3.76 0.19 15.93; O103 5.45 -0.97 16.47; O107 2.09 1.21 16.74; O108 7.57 1.31 16.86; O112 7.94 -1.25 16.93; O113 2.83 -1.33 17.07; H116 3.33 -1.97 17.58; Hf119 6.63 -0.11 17.86; Cl120 4.59 1.26 18.35; Cl121 7.11 -0.66 20.10", "saddle 1": "O83 2.70 1.31 14.23; O86 3.17 -1.23 14.61; O92 5.02 1.73 15.22; Hf94 1.56 -2.42 15.51; Hf98 3.82 0.22 15.89; O103 5.61 -0.81 16.15; O107 2.18 1.28 16.78; O108 7.68 1.26 16.84; O112 7.95 -1.26 16.97; O113 3.66 -0.79 17.64; H116 3.06 -0.50 18.34; Hf119 6.53 -0.12 17.78; Cl120 5.15 1.92 18.24; Cl121 6.71 -0.92 20.00", "saddle 2": "O83 2.75 1.33 14.22; O86 3.14 -1.22 14.68; O92 5.10 1.69 15.11; Hf94 1.56 -2.41 15.48; Hf98 3.96 0.34 15.97; O103 5.35 -1.14 16.46; O107 2.15 1.11 16.73; O108 7.50 1.28 16.81; O112 7.84 -1.23 16.95; O113 4.76 1.01 17.68; H116 5.68 2.35 19.74; Hf119 6.41 -0.03 17.84; Cl120 6.03 3.59 19.69; Cl121 6.72 -0.18 20.19", "the path's end": "O83 2.75 1.33 14.22; O86 3.14 -1.23 14.68; O92 5.10 1.70 15.11; Hf94 1.56 -2.41 15.48; Hf98 3.95 0.34 15.96; O103 5.35 -1.14 16.46; O107 2.15 1.11 16.72; O108 7.50 1.29 16.81; O112 7.84 -1.22 16.96; O113 4.74 1.00 17.67; H116 6.71 2.13 20.16; Hf119 6.40 -0.01 17.84; Cl120 6.62 3.39 19.87; Cl121 6.85 -0.14 20.19"}, "notes_on_the_results": {"doubts": ["At saddle 2 none of the step's own bonds is clearly forming or breaking: each is either well beyond a bond's length or little changed by the unstable mode, in which H116 moves most. So it's either a very loose saddle or that of another motion on the way, such as a group's turning. Values that rest on it are this path's, and a better path may lie lower.", "The step draws O108 and O113, which are to hold Hf119, from 5.4 to 2.9 Å apart. Its energies include any strain of that, and may be far lower at a closer pair."]}, "run_times": ["search for the lowest product with the learned potential PET-MAD and D3(BJ), 3 runs (121 to 125 atoms): 302 to 419 s each on 16 vCPUs (Intel Xeon).", "first guesses at the step's saddles with the learned potential PET-MAD and D3(BJ), 3 runs (121 to 125 atoms): 351 to 733 s each on 16 vCPUs (AMD EPYC, Intel Xeon).", "relaxations with a learned potential, and not DFT, 3 runs (119 to 123 atoms): 13 to 24 s each on one shared H100.", "checks of the proposed structures with the learned potential PET-MAD and D3(BJ), 4 runs (121 to 125 atoms): 35 to 125 s each on 8 vCPUs (AMD EPYC).", "r²SCAN+rVV10 relaxation in our DFT code, with the learned potential PET-MAD choosing the steps, 14 runs (119 to 123 atoms): 39 to 164 s each on 16 vCPUs (AMD EPYC, Intel Xeon, Intel Xeon 6975P-C).", "r²SCAN+rVV10 single point in our DFT code, with a search for lower electronic states, 20 runs (119 to 123 atoms): 79 to 529 s each on 16 vCPUs (AMD EPYC, AMD EPYC 9755, Intel Xeon).", "r²SCAN+rVV10 relaxation of a molecule in our DFT code, with the learned potential PET-MAD choosing the steps, 2 runs (2 to 5 atoms): 17 to 47 s each on 8 vCPUs (AMD EPYC, Intel Xeon).", "r²SCAN+rVV10 single point of a molecule in our DFT code, with a search for lower electronic states, 2 runs (2 to 5 atoms): 27 to 31 s each on 8 vCPUs (AMD EPYC, Intel Xeon).", "search for the step's paths with the learned potential PET-MAD and D3(BJ) (121 atoms): 7,651 s on 16 vCPUs (AMD EPYC).", "searches for saddles and their ends with a learned potential, and not DFT, 3 runs (121 atoms): 47 to 237 s each on one shared H100.", "turning groups about their bonds, with no energies: 3 s on 4 vCPUs (AMD EPYC).", "r²SCAN+rVV10 search for saddles and their ends in our DFT code, with the learned potential PET-MAD choosing the steps (121 atoms): 2,673 s on 16 vCPUs (AMD EPYC).", "rev-vdW-DF2 single point of a molecule in our DFT code, with a search for lower electronic states (2 atoms): 21 s on 8 vCPUs (Intel Xeon).", "RPBE single point of a molecule in our DFT code, with a search for lower electronic states (2 atoms): 6 s on 8 vCPUs (AMD EPYC).", "HSE06-D3(BJ) single point of a molecule in our DFT code, with a search for lower electronic states (2 atoms): 10 s on 8 vCPUs (AMD EPYC).", "ωB97M-V single point of a molecule in our DFT code, with a search for lower electronic states (2 atoms): 34 s on 8 vCPUs (AMD EPYC).", "rev-vdW-DF2 single point in our DFT code, with a search for lower electronic states, 2 runs (121 atoms): 51 s each on 16 vCPUs (AMD EPYC).", "RPBE single point in our DFT code, with a search for lower electronic states, 2 runs (121 atoms): 53 to 119 s each on 16 vCPUs (Intel Xeon, Intel Xeon 6975P-C).", "HSE06-D3(BJ) single point in our DFT code, with a search for lower electronic states (121 atoms): 656 s on 16 vCPUs (Intel Xeon).", "ωB97M-V single point in our DFT code, with a search for lower electronic states (121 atoms): 3,923 s on 16 vCPUs (Intel Xeon).", "rev-vdW-DF2 single points on 4 structures in our DFT code, with a search for lower electronic states (121 atoms): 241 s on 16 vCPUs (AMD EPYC).", "RPBE single points on 4 structures in our DFT code, with a search for lower electronic states (121 atoms): 210 s on 16 vCPUs (Intel Xeon).", "HSE06-D3(BJ) single points on 4 structures in our DFT code, with a search for lower electronic states (121 atoms): 6,010 s on 16 vCPUs (Intel Xeon).", "ωB97M-V single points on 4 structures in our DFT code, with a search for lower electronic states (121 atoms): 7,117 s on 16 vCPUs (Intel Xeon).", "r²SCAN+rVV10 force constants by finite differences in our DFT code, 6 runs (119 to 121 atoms): 509 to 2,368 s each on 16 vCPUs (AMD EPYC, Intel Xeon).", "r²SCAN+rVV10 force constants by finite differences in our DFT code (2 atoms): 48 s on 8 vCPUs (Intel Xeon).", "HSE06-D3(BJ) single point in our DFT code, with a search for lower electronic states (121 atoms): 18 s on one H100.", "ωB97M-V single point in our DFT code, with a search for lower electronic states (121 atoms): 43 s on one H100."]}